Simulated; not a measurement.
{"formula": "TbRu2Ge2", "space_group": "I4/mmm", "property": "optical response and colour of a metal", "method": {"name": "r²SCAN", "program": "our DFT code", "known_error": "In our tests on 21 metals, its reflectance near 633 nm missed the measured one by 4 percentage points in the median, but by 19 to 28 in copper, TiN and AuAl₂, and in an earlier test by 38 in VN."}, "notes": ["The spectrum is that of independent particles, without local fields or spin–orbit coupling. The free electrons' damping isn't calculated, but taken as 0.1 eV. The transitions between bands are smeared by 0.1 eV, and their lifetimes, which would smooth peaks and dips, are left out.", "A reflectance is a flat surface's at normal incidence, and the colour is that of its mirror reflection in daylight. They and ε are means over polarisations. The film is free-standing and has that mean ε, and the sunlight is AM1.5G. The sphere is far smaller than the wavelength, and a value for a range is a mean over photon energy.", "The 4f electrons of Tb are held in the core, so every transition from or to them is missing.", "The lowest plasmon is taken as the first energy at which ε₁ rises through zero with an ε₂ under 2, or under 5 if that zero is sharp. The strongest peak of energy loss can lie far higher. Over 8 eV ε₁ often grazes zero, so the plasmon can be many eV wide, and another zero could have counted. Its energy hasn't been tested against measurement.", "The remaining notes are on the crystal's structure and ground state.", "Tb is calculated as trivalent, with its 4f electrons held in the core, so their moment and levels are left out. Its PAW file is pslibrary's, regenerated with an added f projector that was set by agreement with VASP."], "structure": {"cell": {"a": 4.24, "c": 9.809}, "sites": [["Tb", "2a", 0, 0, 0], ["Ru", "4d", 0, 0.5, 0.25], ["Ge", "4e", 0, 0, 0.369]], "relaxed_in": "r²SCAN", "starting_structure": "a measured one from the Crystallography Open Database"}, "values": {"unscreened_plasma_energy_of_free_electrons_eV": 4.41, "least_unscreened_plasma_energy_over_polarisations_eV": 3.79, "polarisation_of_plasmon_and_onset": "along c", "lowest_plasmon_eV": 15.4, "interband_onset_eV": null, "reflectance_percent": {"450 nm": 41, "550 nm": 44, "633 nm": 47, "650 nm": 47}, "permittivity_at_633_nm": {"ε1": 5.1, "ε2": 16}, "interband_ε2": {"0.5 eV": 31, "0.75 eV": 34, "1 eV": 18, "1.25 eV": 13, "1.5 eV": 10, "2 eV": 16, "3 eV": 9.3, "5 eV": 8.2}, "colour_CIELAB": {"L*": 73, "a*": 1, "b*": 4, "C*": 4}, "sunlight_absorbed_by_an_opaque_piece_percent": 50, "daylight_through_a_10_nm_film_percent": 30, "width_of_hyperbolic_range_eV": 0.0, "absorption_of_a_small_sphere_in_water_um2_per_um3": {"400 to 700 nm": 17, "700 to 1350 nm": 8.1}, "mean_interband_ε2_from_800_to_2500_nm": 21}, "ground_state": {"method": "r²SCAN", "program": "our DFT code", "energy_above_hull_meV_per_atom": 0, "magnetic_order_without_4f_moments": "none"}, "notes_on_the_results": {"notes": ["The free electrons' plasma energy is 4.41 eV (3.8 across c and 5.4 along c). The plasmon is given for light polarised along c, where the crystal conducts best. That polarisation's ε₁ first rises through zero at 2.21 eV, but with an ε₂ of 7.4 that is too damped to count as a plasmon. The lowest zero that is sharp, or has little loss, is the plasmon at 15.40 eV.", "Up to 8 eV, the mean ε₂ of the transitions between bands has local peaks of 38 at 0.6 eV, 16 at 2.0 eV, 11 at 4.4 eV and 10 at 7.3 eV. For light polarised along c, the ε₂ of the transitions between bands is already over 1 at 0.3 eV, the lowest energy that is looked at, so no onset is given. A clear window, in which it stays under 1 just above the plasmon, is looked for only where the plasmon lies under 5 eV.", "At 633 nm, by axis, ε is 8.3 + 20i across c and −1.3 + 9.9i along c. Depending on the polarisation, it reflects 49% across c and 45% along c, a contrast of 4 points.", "The absorption of a small sphere of it in water has no strong, clear peak between 0.5 and 5 eV, but rises to 50 μm² per μm³ by 5 eV. The sphere's plasmon needs ε₁ near −3.5 and a small ε₂.", "From 1.25 eV to 2.21 eV, ε₁ is negative for one polarisation and positive for another, and that is the widest of several such stretches. But to count as hyperbolic it has to be larger in size than ε₂ in both, and no such range is 0.05 eV wide. Within that stretch it comes nearest at 1.46 eV, where ε is 6.5 + 11i across c and −6.1 + 10i along c."]}, "run_times": {"this_property": ["Our DFT code, r²SCAN single point with independent-particle optics (5 atoms, 600 k-points, 42 empty bands): 3.3 min on 4 vCPUs (AMD EPYC)."]}}